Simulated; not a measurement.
{"formula": "CaAl4O7", "space_group": "C2/c", "property": "relaxed structure and ground state", "method": {"name": "r²SCAN+D3", "program": "dft", "in_general": "The crystal is relaxed with density functional theory in a plane-wave PAW code, using r²SCAN+D3, with spin. That is r²SCAN, a meta-GGA functional, with the D3(BJ) correction for dispersion forces. DFT starts from a learned potential's guess (PET-MAD or PET-OMat) where that lies near the starting structure, and from the starting structure too where the guess goes far. A few collinear magnetic orders are tried wherever a moment survives, and the relaxation keeps the starting symmetry unless such an order lowers it. All this is at 0 K, for perfectly ordered crystals, without zero-point energy, spin–orbit coupling or a Hubbard U. D3 adds an attraction between pairs of atoms, whose strength goes by their elements and their numbers of neighbours. It is used with Becke–Johnson damping and without its three-body term. D4 has one, but its pair terms differ too, since they depend on charges and have other fitted numbers. In the binding between layers, chains or molecules, that difference outweighed the triples in about half of 38 crystals that we compared. For some elements the pairs' strength can change abruptly with the number of neighbours, which put steps of up to 75 meV per atom in the energies of their measured crystals as we scaled the cells. Such steps turned up with Cr, Mn, Fe, Co, Ni, Ge, Mo, Tc, Ru, Pd, In, Sn, W, Re, Tl and Pb, though seldom with some of them."}, "values": {"volume_Å3_per_atom": 12.31, "density_g_per_cm3": 2.92, "formation_energy_eV_per_atom": -3.337, "band_gap_eV": 4.83, "least_direct_gap_eV": 4.83, "magnetic_order": "none"}, "structure": {"cell": {"a": 12.812, "b": 8.848, "c": 5.434, "beta": 106.48}, "sites": [["Ca", "4e", 0, 0.1941, 0.25], ["Al", "8f", 0.1204, 0.4406, 0.7438], ["Al", "8f", 0.1631, 0.0863, 0.8037], ["O", "4e", 0, 0.4676, 0.25], ["O", "8f", 0.1152, 0.0539, 0.0695], ["O", "8f", 0.1186, 0.255, 0.6474], ["O", "8f", 0.1928, 0.4426, 0.0808]], "relaxed_in": "r²SCAN+D3", "starting_structure": "a measured one from the Crystallography Open Database", "before_relaxation": {"space_group": "C2/c", "cell": {"a": 12.886, "b": 8.883, "c": 5.442, "beta": 106.9}, "sites": [["Ca", "4e", 0, 0.1894, 0.25], ["Al", "8f", 0.1212, 0.4414, 0.7419], ["Al", "8f", 0.163, 0.0854, 0.8076], ["O", "4e", 0, 0.4714, 0.25], ["O", "8f", 0.1155, 0.0514, 0.0653], ["O", "8f", 0.1183, 0.2535, 0.6483], ["O", "8f", 0.1952, 0.443, 0.0829]]}}, "measured": ["Measured at 295 K: a = 12.886 Å, b = 8.883 Å, c = 5.442 Å and β = 106.90° (Personal communication to COD, 2012; COD 3500014). The relaxed volume is 0.9% smaller. In the measured cell, the relaxed fractional coordinates put every atom within 0.05 Å of its measured place."], "notes_on_the_results": {"notes": ["Relaxed CaAl₄O₇: space group C2/c, 24 atoms in the primitive cell, 12.31 Å³ per atom, 2.92 g/cm³", "Neighbours: Ca has 7 O (5 at 2.32 to 2.42 and 2 at 2.92 Å). Al1 and Al2 have 4 O at 1.72 to 1.80 Å [AlO₄ tetrahedron, angles 100 to 121°]. O1 and O3 have 2 Al at 1.72 to 1.75 Å (125 to 134° apart) and 1 Ca at 2.32 to 2.42 Å. O2 has 2 Al at 1.75 and 1.76 Å (126° apart) and 2 Ca at 2.34 and 2.92 Å. O4 has 3 Al (1 at 1.78, 1 at 1.79 and 1 at 1.80 Å). The shortest Al–Al distance is 2.91 Å and Ca–Al 3.20 Å.", "Formation energy: −3.337 eV per atom, from fcc Ca (space group Fm-3m), fcc Al (space group Fm-3m) and O₂ molecules.", "Magnetism: no moments survive from a start with parallel spins.", "Band gap (r²SCAN+D3): 4.83 eV, direct, at Γ."]}, "run_times": {"this_calculation": ["r²SCAN+D3 single point (24 atoms, 36 k-points, spin-polarised): 15 s on 4 vCPUs (AMD EPYC).", "r²SCAN+D3 single point (24 atoms, 135 k-points): 6 s on 16 vCPUs (AMD EPYC).", "r²SCAN+D3 relaxation (24 atoms, 36 k-points, 6 steps): 6 s on 16 vCPUs (AMD EPYC).", "r²SCAN+D3 single point with band energies (24 atoms, 36 k-points, bands at 78 k-points): 6 s on 16 vCPUs (AMD EPYC).", "r²SCAN+D3 single point with band energies (24 atoms, 36 k-points, bands at 5 k-points): 8 s on 4 vCPUs (AMD EPYC).", "s-dftd3, D3 dispersion energies at several volumes (24 atoms): 1 s on 4 vCPUs (Intel Xeon).", "Together these used 6.4 vCPU-minutes."]}}